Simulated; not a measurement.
{"formula": "Ag5BiO4", "space_group": "P2_1/c", "property": "surface energy and band edges", "of": {"face": "(1 0 -1)", "termination": "half a plane of Ag, with O at 0.43 Å, O at 0.88 Å, Ag2Bi at 1.24 Å, Ag2O4 at 1.45 Å, Ag2Bi at 1.67 Å, O at 2.02 Å, O at 2.48 Å, 4 Ag at 2.93 Å and O at 3.38 Å beneath it as cut"}, "method": {"name": "r²SCAN on a slab, with HSE06 for the band edges that are marked so", "program": "dft", "known_error": "In our tests on ten faces, ionisation energies were on average 0.4 eV off in HSE06 and 0.8 in r²SCAN, and up to 1.1 and 1.7 too low (MgO), and seven faces' affinities 0.3 and 0.4 eV off on average, and up to 0.9 and 1.2; the surface energy is untested."}, "notes": ["The band edges are the crystal's own, and leave out the face's states in the gap.", "The cut leaves half of one plane on each side, and a face that ends in a whole plane can have very different values.", "The slab is bare and stoichiometric. A learned potential (PET-OMat) chose its cut and starting positions, from which r²SCAN relaxed it, with its middle held. A reconstruction may have been missed.", "The remaining notes are on the crystal's structure and ground state.", "r²SCAN puts Cu's and Ag's filled d levels too high, so such a compound's gap is typically 0.8 to 1.5 eV too narrow, and can close."], "caution": "Some of these results are doubtful; see the notes after them.", "values": {"surface_energy_J_per_m2": 0.66, "ionisation_energy_eV": 5.2, "electron_affinity_eV": 3.38, "ionisation_energy_hse06_eV": 5.57, "electron_affinity_hse06_eV": 3.02, "gap_at_face_eV": 0.91, "filled_surface_states_above_valence_top_eV": 0.11, "empty_surface_states_below_conduction_bottom_eV": 0.8, "tensile_surface_stress_averaged_over_directions_N_per_m": 1.2, "outer_atoms_move_out_from_slab_middle_A": {"Ag": {"least": -0.56, "greatest": -0.43}}}, "structure": {"cell": {"a": 5.902, "b": 8.885, "c": 13.746, "beta": 113.9}, "sites": [["Ag", "2a", 0, 0, 0], ["Ag", "2d", 0.5, 0, 0.5], ["Ag", "4e", 0.1121, 0.1409, 0.6472], ["Ag", "4e", 0.1156, 0.2305, 0.3751], ["Ag", "4e", 0.209, 0.5085, 0.7451], ["Ag", "4e", 0.3743, 0.7278, 0.1224], ["Bi", "4e", 0.4161, 0.6202, 0.3769], ["O", "4e", 0.0535, 0.6339, 0.3795], ["O", "4e", 0.1952, 0.593, 0.1943], ["O", "4e", 0.4314, 0.1377, 0.9422], ["O", "4e", 0.4667, 0.6379, 0.8704]], "relaxed_in": "r²SCAN", "starting_structure": "a measured one from the Crystallography Open Database", "slab": {"atoms": 120, "thickness_A": 17.7, "surface_cell": {"a": 8.89, "b": 12.57, "gamma": 90.0}}}, "ground_state": {"method": "r²SCAN", "program": "dft", "energy_above_hull_meV_per_atom": 0, "magnetic_order": "none"}, "notes_on_the_results": {"notes": ["Relaxing forms new Ag–O bonds of 2.17 Å in place of severed ones.", "It moves Ag atoms by up to 1.4 Å, so the values are of a face that has rearranged, and may no longer end as it was cut.", "The cut breaks 5.4 Ag–O (2.07 to 2.59 Å) and 1.8 Bi–O (2.16 Å) bonds per nm², besides 12.5 Ag–Ag (2.91 to 3.18 Å) contacts, for the two new faces together.", "The values leave out spin–orbit coupling, which takes the crystal's gap from 1.81 to 1.76 eV, and can move both band edges.", "Another cut of this face gives 0.63 J/m²."]}, "run_times": {"this_property": ["The learned potential PET-OMat, first guess at the structure, which DFT may not use (40 atoms): 18 s on 4 vCPUs (Intel Xeon).", "The learned potential PET-OMat, screening and relaxations of candidate slabs, 4 runs: from 88 s (at most 128 atoms, 1 face) to 9.4 min (at most 128 atoms, 12 faces) on 16 vCPUs, summing to 16 min.", "r²SCAN relaxation in a fixed cell, 8 runs (cell with vacuum): from 43 s (40 atoms, 6 k-points, 9 steps) to 3.7 min (120 atoms, 6 k-points, 8 steps) on 16 vCPUs (AMD EPYC), summing to 17 min.", "r²SCAN single point, 19 runs: from 12 s (40 atoms, 30 k-points) to 15 min (120 atoms, 50 k-points, cell with vacuum) on 16 vCPUs (AMD EPYC), summing to 35 min.", "r²SCAN single point (40 atoms, 6 k-points, cell with vacuum): 50 s on 4 vCPUs (AMD EPYC).", "r²SCAN single point with band energies, 5 runs: from 15 s (40 atoms, 18 k-points, bands at 1 k-point) to 7.6 min (120 atoms, 8 k-points, bands at 22 k-points, cell with vacuum) on 16 vCPUs (AMD EPYC), summing to 21 min.", "r²SCAN single point with band energies (40 atoms, 16 k-points, bands at 1 k-point): 37 s on 4 vCPUs (AMD EPYC).", "HSE06 single point with band energies (40 atoms, 16 k-points, bands at 4 k-points): 61 s on 32 vCPUs (AMD EPYC).", "HSE06 single point, 4 runs (cell with vacuum): from 79 s (40 atoms, 6 k-points) to 4.6 min (80 atoms, 4 k-points) on 16 vCPUs (AMD EPYC), summing to 12 min.", "Together these used 28 vCPU-hours.", "These runs were for 5 cuts of its faces together."]}}